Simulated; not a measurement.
{"formula": "La2NCl2F", "space_group": "Ibam", "property": "refractive index and optical absorption", "method": {"name": "r²SCAN by independent particles, moved to HSE06's gap, without excitons, local fields, phonons or spin–orbit coupling", "program": "dft", "known_error": "In our tests on 54 crystals with direct gaps over 1.2 eV, it missed the refractive index measured below the gap by 3% on average, while Abbe numbers were about a quarter too high, and absorption near the edge was often only half the measured."}, "notes": ["r²SCAN misplaces the f levels of La, so the transitions from or to them are unreliable.", "The onsets share the error of HSE06's gap. In our tests on 150 semiconductors to which it gave 1 to 4 eV, HSE06 missed the measured gap by 0.3 eV on average, and was up to about 1 eV too narrow in ionic ones.", "The remaining notes are on the crystal's structure and ground state.", "The gap of a halide in r²SCAN is typically 25 to 35% too narrow, by our tests."], "structure": {"cell": {"a": 5.943, "b": 13.885, "c": 5.923}, "sites": [["La", "8j", 0.2163, 0.0907, 0], ["N", "4a", 0, 0, 0.25], ["Cl", "8j", 0.228, 0.3166, 0], ["F", "4b", 0.5, 0, 0.25]], "relaxed_in": "r²SCAN", "starting_structure": "a calculated one, made by putting other elements into a structure from the Materials Project or the Crystallography Open Database and relaxing it with the learned potential PET-OMat"}, "values": {"refractive_index_at_long_wavelengths": 2.05, "electronic_permittivity": 4.2, "refractive_index_at_589_nm": 2.1, "refractive_index_at_589_nm_by_polarisation": {"along a": 2.07, "along b": 2.09, "along c": 2.14}, "birefringence_at_long_wavelengths": 0.065, "birefringence_at_589_nm": 0.075, "abbe_number": 28, "onset_of_direct_absorption_at_1_per_μm_eV": 4.6, "onset_above_band_gap_eV": 0.86, "onset_of_direct_absorption_at_10_per_μm_eV": 4.95, "direct_absorption_at_589_nm_per_μm": 0, "efficiency_of_an_ideal_solar_cell_0.5_μm_thick_by_direct_absorption_percent": 0.0}, "ground_state": {"method": "r²SCAN", "program": "dft", "energy_above_hull_meV_per_atom": 0, "magnetic_order": "none"}, "notes_on_the_results": {"notes": ["Every transition is moved up by 0.76 eV, which makes the least direct gap 3.81 eV, as in HSE06. The band gap in HSE06 is 3.74 eV, and without phonons nothing is absorbed between the two.", "The transition across r²SCAN's least direct gap, at Γ, is forbidden or nearly so: its Kane energy 2|p|²/m is under 0.01 eV. No transition at that point up to 3.0 eV higher has a mean Kane energy of 1 eV.", "Direct absorption that is under 1 per μm, but can still matter in a thick piece, begins at the least direct gap of 3.81 eV.", "Some polarisation reaches 1 per μm at 4.54 eV, and at 5.03 eV all of them do, a spread of 0.48 eV. By axis, it is first reached at 5.03 eV along a, 4.54 eV along b and 4.90 eV along c.", "Up to 11 eV, the mean ε₂, smoothed by 0.1 eV, has peaks of 4.6 at 5.6 eV, 6.7 at 7.9 eV, 6.0 at 8.9 eV and 4.7 at 9.9 eV."]}, "run_times": {"this_property": ["HSE06 single point with band energies (12 atoms, 48 k-points, bands at 2 k-points): 24 s on 16 vCPUs (Intel Xeon).", "r²SCAN single point with independent-particle optics (12 atoms, 64 k-points, 144 bands, k·p interpolation between the k-points): 53 s on 4 vCPUs (AMD EPYC).", "r²SCAN single point with independent-particle optics (12 atoms, 64 k-points, 1 k-point for the optics, 71 empty bands): 16 s on 4 vCPUs (AMD EPYC).", "Together these used 11 vCPU-minutes."]}}